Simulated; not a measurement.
{"formula": "CsAgZnSe2", "space_group": "Cmme", "property": "spin–orbit splittings at the band edges", "method": {"name": "r²SCAN with spin–orbit coupling", "program": "dft", "known_error": "In our tests on 11 semiconductors with no atom heavier than tellurium, r²SCAN's split-off energies were typically 5% under the measured ones (in Carrier and Wei, arXiv:cond-mat/0403409), while its gaps are usually too narrow, and its spin splittings have had only one test against measurement (Sakano et al., arXiv:1205.3005)."}, "notes": ["The bands, and so the gap, were made self-consistent with spin–orbit coupling, with no atom moved.", "The crystal has an inversion, which with time reversal keeps every level twofold, so no band's spins are split.", "Coordinates of k are in the reciprocal axes of the conventional cell.", "The remaining notes are on the crystal's structure and ground state.", "r²SCAN+rVV10 puts Cu's and Ag's filled d levels too high, so such a compound's gap is typically 0.6 to 1.1 eV too narrow, and can close."], "values": {"r²SCAN_gap_without_the_coupling_eV": 2.37, "r²SCAN_gap_with_the_coupling_eV": 2.34, "valence_top_at": "zone-boundary point k = (0, 0, 0.5)", "conduction_bottom_at": "Γ", "valence_spin_splitting_meV": 0, "valence_spin_splitting_coefficient_α_eV_Å": 0, "conduction_spin_splitting_meV": 0, "conduction_spin_splitting_coefficient_α_eV_Å": 0}, "structure": {"cell": {"a": 6.111, "b": 14.027, "c": 6.602}, "sites": [["Cs", "4g", 0, 0.25, 0.2321], ["Ag", "4c", 0, 0, 0], ["Zn", "4b", 0.25, 0, 0.5], ["Se", "8m", 0, 0.1047, 0.698]], "relaxed_in": "r²SCAN+rVV10", "starting_structure": "a calculated one, made by putting other elements into a structure from the Materials Project or the Crystallography Open Database and relaxing it with the learned potential PET-OMat"}, "ground_state": {"method": "r²SCAN+rVV10", "program": "dft", "energy_above_hull_meV_per_atom": 11, "magnetic_order": "none"}, "notes_on_the_results": {"notes": ["Without the coupling, neither edge is a threefold level that lies clear of the other bands, so no split-off energy is given."]}, "run_times": {"this_property": ["r²SCAN single point, 2 runs (10 atoms): 8 s (36 k-points) and 30 s (144 k-points) on 4 vCPUs (Intel Xeon).", "r²SCAN single point with band energies, 2 runs (10 atoms, 36 k-points): 14 s (bands at 15 k-points) and 36 s (bands at 64 k-points) on 4 vCPUs (Intel Xeon).", "r²SCAN+SOC single point with band energies (10 atoms, 36 k-points, with a search for the band edges over many further k-points): 9 s on 16 vCPUs (AMD EPYC).", "Together these used 8.3 vCPU-minutes."]}}